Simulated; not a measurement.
{"what": "The passage of one Au atom through monolayer 1H-MoSe₂ with a vacancy of one Mo and three of its Se neighbours (cut from the upper face).", "series": ["Metals through monolayer 1H-MoSe₂ with a vacancy of one Mo and three of its Se neighbours (cut from the upper face) (the metal changes)", "Au through openings in monolayer 1H-MoSe₂ (the opening changes)"], "method": "Plane-wave PAW DFT in our DFT code, with a smooth cutoff about 450 eV, Gaussian smearing of 0.01 eV, a dipole correction and a search for lower electronic states at each minimum and top. Structures, and every value that names no other method, are from r²SCAN+rVV10 on Γ alone, at its own lattice constant. The values of HSE06+rVV10, rev-vdW-DF2, RPBE are single points at those structures, and not their own minima or saddles. HSE06's rVV10 has our DFT code's own fitted damping. RPBE has no dispersion. Each value under energies includes the change that r²SCAN+rVV10 gave on a Γ-centred 3×3 k-mesh. The periodic cell is neutral, with one guest, and the sheet free-standing, with no substrate, metal film or field. Energies are static, with no zero-point or thermal terms, and with collinear spin and no spin–orbit coupling.", "search": "The learned potential PET-MAD-S 1.6 proposed the structures: it dropped the atom on up to ten spots of each face (or of one, where they're alike) and put it at 16 random places in the sheet, all within 2.5 Å of the defect's middle. The minima and tops given here were then relaxed in r²SCAN+rVV10, with every atom free and the cell fixed, the tops by a climbing elastic band. The atom was also dropped into the widest channel, and straight over the potential's best landing, in r²SCAN+rVV10 itself. The path is the lowest over all those hops, which may be joined through copies by symmetry. Hops that looked far lower than the highest weren't climbed. No search was made for a path on which one of the sheet's atoms goes on in the guest's place, so a lower route may exist. Bands were split at their relaxed dips, which then count as stops. The landings and the path were chosen on the coarser k-mesh. In choosing the deepest minimum, one more within 0.15 eV of the lowest was also compared on the finer one.", "lab_check": "The barriers are unchecked, as we found no measured one for a metal's passage through a known opening. Against related measurements, mostly on supported sheets or bulk crystals, r²SCAN+rVV10 missed two of our marks. Taking a top under the free atom's energy plus 0.3 eV as passable, it gave 4 of 5 reported outcomes (3 of them inferred with DFT's help), but not the only one that was blocked, Au at bilayer silica. For K on graphene it gave a binding 46% (0.46 eV) stronger, and a height just over 7% lower, than those on graphite, against marks of 25% and 7%. It met our marks on 6 bond lengths in graphene's holes (1.2% off on average; 4 are EXAFS fits of N-doped carbon powders) and on adatoms' sites and magnetism (5 of 6 right, but not Co's site).", "known_errors": "The search can miss a lower path or minimum. A second one, with other random starts and twice the effort, moved 5 of 58 random cases' barriers by over 0.1 eV: one down by 0.4 eV (53%), and four up by 8 to 14%. Another learned potential led DFT to a barrier over 0.1 eV lower in 2 of 27 (by 4 to 5%), and to such a deeper minimum in 1 of 28 (by 7% of its binding). Cells about twice as large moved 10 barriers by 0.05 eV on average (1.5% of their mean, but 45% of the smallest), and their binding energies by up to 7%, though the cases that depend most on the k-mesh weren't among them. In 4 cases VASP, on the same structures, differed by up to 0.02 eV in the barrier (at most 8%) and up to 0.13 eV in the binding energy (29% of that one).", "definitions": "A minimum counts if the guest has pulled none of the sheet's atoms from its place and lies within 3.3 Å of the defect's axis, or else only where no other was found. A landing is the lowest such one that an atom dropped from that side relaxed into, which can lie within the sheet, or at which the proposed paths stopped at over 2.2 Å from the middle on that side, if the way from there has the same top. A barrier is the path's top over that landing, so it leaves out the energy to get away again afterwards. The binding energy is the free atom's and the empty sheet's, less that of the deepest minimum that counts, which needn't lie on the path. A height is over the sheet's middle plane, as that lies about the atom. The solid metal is fcc Au. Where the atom slides on from such a landing, over humps of under 0.1 eV, to a minimum that still lies over 0.2 Å on its side, that is the landing instead.", "empty_sheet": {"cell": "Mo26Se51", "unstrained_lattice_constant_A": 3.304, "faces_are_alike": false, "widest_straight_channel_radius_to_the_nuclei_A": 1.8, "cell_moment_muB": {"r²SCAN+rVV10": 0.0, "HSE06+rVV10": 0.0, "rev-vdW-DF2": 0.0, "RPBE": 0.0}, "highest_filled_and_lowest_empty_level_from_the_upper_vacuum_eV": {"r²SCAN+rVV10": [-5.38, -4.5], "HSE06+rVV10": [-5.7, -4.41]}, "about": "This is the lowest form that was found from starts near the plain cut. One whose atoms have hopped to other sites could be lower.", "largest_move_as_the_opening_relaxed_A": 2.61, "rebuilt": "Its lowest form that was found, which is used here, has moved one Se from a height of -1.7 to 0.9 Å."}, "free_atom_moment_muB": {"r²SCAN+rVV10": 1.0, "HSE06+rVV10": 1.0, "rev-vdW-DF2": 1.0, "RPBE": 1.0}, "outcome": "From below the atom can stop at a height of -1.9 Å, but a way that never rises more than 0.1 eV above that leads on to a minimum that is 0.41 eV lower, in r²SCAN+rVV10 on the coarser k-mesh. So that minimum is taken as the landing. In r²SCAN+rVV10 the opening holds the atom 2.6 eV more tightly than the perfect sheet does, so getting away costs more than passing.", "energies": {"barrier_from_above_eV": {"r²SCAN+rVV10": 0.11, "HSE06+rVV10": 0.03, "rev-vdW-DF2": 0.14, "RPBE": 0.16}, "barrier_from_below_eV": {"r²SCAN+rVV10": 0.42, "HSE06+rVV10": 0.44, "rev-vdW-DF2": 0.38, "RPBE": 0.46}, "binding_energy_eV": {"r²SCAN+rVV10": 3.67, "HSE06+rVV10": 3.62, "rev-vdW-DF2": 3.29, "RPBE": 2.42}, "top_over_the_free_atom_eV": {"r²SCAN+rVV10": -3.25, "HSE06+rVV10": -3.18, "rev-vdW-DF2": -2.91, "RPBE": -1.96}, "deepest_minimum_over_the_solid_metal_eV": {"r²SCAN+rVV10": 0.15}, "top_over_the_solid_metal_eV": {"r²SCAN+rVV10": 0.56}, "deepest_minimum_over_an_adatom_on_the_perfect_sheet_eV": {"r²SCAN+rVV10": -2.63, "HSE06+rVV10": -2.74, "rev-vdW-DF2": -2.35, "RPBE": -2.1}, "top_over_an_adatom_on_the_perfect_sheet_eV": {"r²SCAN+rVV10": -2.22, "HSE06+rVV10": -2.3, "rev-vdW-DF2": -1.97, "RPBE": -1.64}}, "agreement": {"barrier_from_above": "The 4 functionals span 0.13 eV (118% of r²SCAN+rVV10's value), and agree on the sign.", "binding_energy": "The 4 functionals span 1.25 eV (34% of r²SCAN+rVV10's value), and agree on the sign.", "top_over_the_free_atom": "The 4 functionals span 1.29 eV (40% of r²SCAN+rVV10's value), and agree on the sign."}, "landing_from_above": {"height_A": 1.4, "nearest_neighbours_A": {"Se": [2.61], "Mo": [2.67, 2.72]}, "guest_hirshfeld_moment_muB": 0.01, "guest_bader_charge_e": -0.24, "largest_move_of_a_sheet_atom_A": 0.49, "cell_moment_muB": {"r²SCAN+rVV10": 1.0, "HSE06+rVV10": 1.0, "rev-vdW-DF2": 1.0, "RPBE": 1.0}, "highest_filled_and_lowest_empty_level_from_the_upper_vacuum_eV": {"r²SCAN+rVV10": [-5.3, -4.82], "HSE06+rVV10": [-5.58, -4.66]}}, "landing_from_below": {"height_A": -0.28, "nearest_neighbours_A": {"Se": [2.45, 2.45, 2.58], "Mo": [2.91, 2.94]}, "guest_hirshfeld_moment_muB": 0.01, "guest_bader_charge_e": -0.24, "largest_move_of_a_sheet_atom_A": 0.86, "cell_moment_muB": {"r²SCAN+rVV10": 1.0, "HSE06+rVV10": 1.0, "rev-vdW-DF2": 1.0, "RPBE": 1.0}, "highest_filled_and_lowest_empty_level_from_the_upper_vacuum_eV": {"r²SCAN+rVV10": [-5.33, -4.91], "HSE06+rVV10": [-5.55, -4.74]}}, "top_of_the_path": {"height_A": 0.75, "nearest_neighbours_A": {"Se": [2.52], "Mo": [2.69, 2.73]}, "guest_hirshfeld_moment_muB": 0.06, "guest_bader_charge_e": -0.27, "largest_move_of_a_sheet_atom_A": 0.64, "cell_moment_muB": {"r²SCAN+rVV10": 1.0, "HSE06+rVV10": 1.0, "rev-vdW-DF2": 1.0, "RPBE": 1.0}, "highest_filled_and_lowest_empty_level_from_the_upper_vacuum_eV": {"r²SCAN+rVV10": [-5.31, -4.87], "HSE06+rVV10": [-5.6, -4.72]}, "energy_of_bending_the_sheet_alone_eV": 0.62}, "path": {"about": "From above to below, in r²SCAN+rVV10, without the finer mesh. Energies count from the landing from above, and the images' include the smearing's entropy.", "steps": [{"minimum_eV": 0.0, "height_A": 1.4, "nearest_neighbours_A": {"Se": [2.61], "Mo": [2.67, 2.72]}}, {"hop": "climbed", "top_eV": 0.12, "images_height_A": [1.4, 0.75, 0.31, -0.01, -0.28], "images_eV": [0.0, 0.12, -0.02, -0.19, -0.3], "images_cell_moment_muB": [1.0, 1.0, 1.0, 1.0, 1.0]}, {"minimum_eV": -0.3, "height_A": -0.28, "nearest_neighbours_A": {"Se": [2.45, 2.45, 2.58], "Mo": [2.91, 2.94]}}], "crosses_this_far_from_the_axis_A": 0.6}, "structures": {"about": "Cartesian positions in Å, from r²SCAN+rVV10, of the guest and of 24 of the sheet's atoms about its way.", "cell": [[14.866, 8.583, 0.0], [-14.866, 8.583, 0.0], [0.0, 0.0, 17.0]], "empty": ["Mo 4.92 -2.83 -0.07", "Mo 3.38 0.04 -0.09", "Se 4.93 -0.96 1.61", "Se 4.98 -0.91 -1.74", "Se -3.30 1.85 1.64", "Se -3.29 1.95 -1.73", "Se 1.49 -0.78 -1.33", "Mo -1.69 2.83 -0.02", "Se 0.00 1.38 0.90", "Mo 1.69 2.83 -0.02", "Se 3.30 1.85 1.64", "Se 3.29 1.95 -1.73", "Se 1.67 4.68 1.64", "Se 1.63 4.73 -1.67", "Mo -1.67 -2.89 -0.21", "Se 0.00 -3.60 1.54", "Se 0.00 -3.84 -1.81", "Mo 1.67 -2.88 -0.21", "Se 3.24 -3.75 1.56", "Se 3.32 -3.85 -1.78", "Se -3.24 -3.75 1.56", "Se -3.32 -3.85 -1.78", "Mo -3.38 0.04 -0.09", "Se -1.49 -0.77 -1.32"], "landing_from_above": ["Au 1.17 -0.81 1.37", "Mo 4.93 -2.85 -0.08", "Mo 3.31 -0.02 -0.12", "Se 4.90 -0.97 1.59", "Se 4.98 -0.93 -1.74", "Se -3.32 1.85 1.68", "Se -3.26 1.93 -1.69", "Se 1.69 -0.93 -1.74", "Mo -1.69 2.83 0.04", "Se 0.04 1.54 1.20", "Mo 1.66 2.90 0.03", "Se 3.29 1.84 1.62", "Se 3.23 1.94 -1.70", "Se 1.68 4.75 1.67", "Se 1.61 4.74 -1.68", "Mo -1.66 -2.86 -0.17", "Se 0.00 -3.65 1.55", "Se -0.01 -3.83 -1.81", "Mo 1.66 -2.90 -0.20", "Se 3.25 -3.77 1.55", "Se 3.33 -3.85 -1.79", "Se -3.26 -3.76 1.57", "Se -3.30 -3.82 -1.76", "Mo -3.34 0.04 -0.05", "Se -1.33 -0.70 -1.14"], "landing_from_below": ["Au 0.38 0.23 -0.22", "Mo 4.94 -2.84 -0.12", "Mo 3.31 -0.07 -0.20", "Se 4.86 -0.98 1.55", "Se 5.01 -0.94 -1.79", "Se -3.29 1.81 1.63", "Se -3.21 1.95 -1.68", "Se 1.71 -0.93 -1.92", "Mo -1.61 2.84 0.07", "Se -0.02 1.74 1.67", "Mo 1.60 2.86 0.08", "Se 3.29 1.78 1.59", "Se 3.22 1.96 -1.68", "Se 1.67 4.74 1.72", "Se 1.59 4.71 -1.63", "Mo -1.65 -2.84 -0.18", "Se 0.03 -3.60 1.52", "Se -0.01 -3.84 -1.81", "Mo 1.66 -2.82 -0.24", "Se 3.24 -3.70 1.52", "Se 3.31 -3.84 -1.80", "Se -3.24 -3.73 1.57", "Se -3.30 -3.82 -1.76", "Mo -3.34 -0.01 -0.11", "Se -1.55 -0.81 -1.57"], "top_of_the_path": ["Au 0.85 -0.59 0.79", "Mo 4.93 -2.85 -0.11", "Mo 3.34 -0.04 -0.16", "Se 4.89 -0.98 1.57", "Se 5.01 -0.94 -1.78", "Se -3.34 1.87 1.69", "Se -3.27 1.94 -1.68", "Se 1.76 -0.97 -1.83", "Mo -1.71 2.84 0.06", "Se 0.00 1.69 1.45", "Mo 1.64 2.90 0.06", "Se 3.30 1.80 1.60", "Se 3.21 1.95 -1.70", "Se 1.68 4.76 1.69", "Se 1.60 4.73 -1.66", "Mo -1.63 -2.85 -0.17", "Se 0.02 -3.67 1.53", "Se -0.02 -3.85 -1.83", "Mo 1.66 -2.93 -0.26", "Se 3.24 -3.75 1.52", "Se 3.35 -3.88 -1.83", "Se -3.23 -3.75 1.57", "Se -3.29 -3.81 -1.75", "Mo -3.35 0.06 -0.02", "Se -1.33 -0.66 -1.11"]}, "run_times": ["relaxation with r²SCAN+rVV10 in our DFT code (3 atoms): 7 s on 8 vCPUs (AMD EPYC).", "starting structures, relaxed by the learned potential PET-MAD-S 1.6 (77 atoms): 65 s on 4 vCPUs (AMD EPYC).", "r²SCAN+rVV10 relaxations in our DFT code, with searches for lower electronic states, 35 runs (77 to 78 atoms): 201 to 1,314 s each on 16 vCPUs (AMD EPYC).", "a search for resting places and paths, by the learned potential PET-MAD-S 1.6 (78 atoms): 255 s on 8 vCPUs (AMD EPYC).", "r²SCAN+rVV10 climbing elastic band in our DFT code, with a search for lower electronic states at its top, 2 runs (78 atoms): 1,997 to 2,079 s each on 16 vCPUs (AMD EPYC).", "single points in our DFT code, with searches for lower electronic states, by r²SCAN+rVV10, rev-vdW-DF2, RPBE, 6 runs (1 to 78 atoms): 32 to 3,028 s each on 16 vCPUs (AMD EPYC, Intel Xeon, Intel Xeon 6975P-C).", "HSE06+rVV10 single point in our DFT code, started from r²SCAN+rVV10's, with searches for lower electronic states, 4 runs (1 to 78 atoms): 14 to 182 s each on one H200.", "HSE06+rVV10 single point in our DFT code, started from r²SCAN+rVV10's, with searches for lower electronic states (78 atoms): 139 s on one H100.", "single points in our DFT code, with searches for lower electronic states, by r²SCAN+rVV10 (77 atoms): 503 s on 16 vCPUs (AMD EPYC).", "r²SCAN+rVV10 relaxation of the solid metal in our DFT code (1 atoms): 7 s on 8 vCPUs (AMD EPYC)."]}